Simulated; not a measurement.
{"formula": "GeV3O9", "space_group": "Cc", "property": "refractive index and optical absorption", "method": {"name": "r²SCAN+U by independent particles, moved to HSE06's gap, without excitons, local fields, phonons or spin–orbit coupling", "program": "dft", "known_error": "We have no test on magnets, and in our tests on 54 other crystals with direct gaps over 1.2 eV, it missed the refractive index measured below the gap by 3% on average."}, "notes": ["HSE06 can hold up moments and open a false gap in a compound that is really a metal, as many with one d electron or a mixed valence are.", "The onsets share the error of HSE06's gap. In our tests on seven magnetic oxides of Ti or V, HSE06's gap was 0.9 to 2.2 eV wider than the measured one.", "Coordinates of k are in the reciprocal axes of the conventional cell.", "The remaining notes are on the crystal's structure and ground state.", "r²SCAN+U can choose the wrong magnetic order, or give one to a crystal that really has none.", "A U can give moments to a compound with one d electron that really has none, as it does the metal SrVO₃, and VO₂, whose ions really pair."], "caution": "Some of these results are doubtful; see the notes after them.", "structure": {"cell": {"a": 13.851, "b": 6.866, "c": 9.884, "beta": 126.35}, "sites": [["Ge", "4a", 0, 0.2456, 0], ["V", "4a", 0.1199, 0.4023, 0.8116], ["V", "4a", 0.2525, 0.0196, 0.7529], ["V", "4a", 0.3738, 0.3994, 0.6811], ["O", "4a", 0.0108, 0.3586, 0.8379], ["O", "4a", 0.0848, 0.4554, 0.1475], ["O", "4a", 0.144, 0.1157, 0.0877], ["O", "4a", 0.188, 0.1707, 0.8139], ["O", "4a", 0.2508, 0.499, 0.504], ["O", "4a", 0.3257, 0.1645, 0.6955], ["O", "4a", 0.3542, 0.1287, 0.4131], ["O", "4a", 0.4156, 0.4678, 0.3511], ["O", "4a", 0.4866, 0.3719, 0.661]], "relaxed_in": "r²SCAN+U (U = 1 eV on V)", "starting_structure": "a calculated one from the Alexandria database"}, "values": {"refractive_index_at_long_wavelengths": 2.17, "electronic_permittivity": 4.71, "refractive_index_at_589_nm": 2.8, "refractive_index_at_589_nm_by_polarisation": {"at 6° from a": 2.43, "nearly perpendicular to the ab plane": 2.93, "along b": 3.02}, "birefringence_at_long_wavelengths": 0.124, "birefringence_at_589_nm": 0.591, "abbe_number": null, "onset_of_direct_absorption_at_1_per_μm_eV": 1.98, "onset_above_band_gap_eV": 0.11, "onset_of_direct_absorption_at_10_per_μm_eV": 2.15, "direct_absorption_at_589_nm_per_μm": 6.5, "efficiency_of_an_ideal_solar_cell_0.5_μm_thick_by_direct_absorption_percent": 21.5}, "ground_state": {"method": "r²SCAN+U", "program": "dft", "energy_above_hull_meV_per_atom": 54, "magnetic_order": "ferromagnetic", "kind_of_order_is_decided_in_this_method": false}, "notes_on_the_results": {"notes": ["Every transition is moved up by 1.08 eV, which makes the least direct gap 1.98 eV, as in HSE06. The band gap in HSE06 is 1.86 eV, and without phonons nothing is absorbed between the two.", "The transition across r²SCAN+U's least direct gap, at the zone-boundary point k = (1, 0, 0), is weak: its Kane energy 2|p|²/m is 0.21 eV, as a mean over polarisations. The first transition at that point whose mean Kane energy is 1 eV or more lies 2.81 eV higher.", "Some polarisation reaches 1 per μm at 1.98 eV, and at 2.06 eV all of them do, a spread of 0.08 eV. The first polarisation lies at 59° from c and the last at 18° from a, 85° apart.", "Up to 9 eV, the mean ε₂, smoothed, has peaks of 4.4 at 2.3 eV and 5.1 at 5.1 eV.", "Light of 589 nm lies above the direct gap, so the index there is the real part of a complex one, which we haven't tested and which can change fast with the wavelength. The mean index doesn't rise from 656 nm to 486, where it is 2.53 and 1.61, so it has no Abbe number.", "Sunlight (AM1.5G) offers 18.0 mA/cm² above the band gap of 1.86 eV, of which a film 500 nm thick on a mirror, with no reflection at its front, absorbs 15.0 by direct transitions. With only the radiative loss of a perfect absorber with that gap, a film's efficiency would be 21.5%. That is as uncertain as the absorption near the edge.", "The shift exceeds the gap that it corrects, so the strength of the absorption near the edge is uncertain. Where that absorption is strong, the index is uncertain too, even at long wavelengths. In a magnet one shift for all transitions is crude, and those within an ion's own shell, which colour many such crystals, are missing.", "The remaining notes are on the crystal's structure and ground state.", "The magnetic order is undecided, since the lowest states are too close to rank with confidence."]}, "run_times": {"this_property": ["HSE06 single point with band energies (26 atoms, 3×3×3 k-mesh, bands at 3 k-points, spin-polarised): 92 s on 16 vCPUs (AMD EPYC).", "r²SCAN+U single point with independent-particle optics, 2 runs (26 atoms, 108 k-points, spin-polarised): 74 s (1 k-point for the optics, 64 empty bands) and 23 min (110 empty bands) on 16 vCPUs (AMD EPYC).", "Together these used 6.9 vCPU-hours."]}}